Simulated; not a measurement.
{"formula": "CaAg(SeO4)2", "space_group": "C2/m", "property": "magnetic ordering temperature, exchange couplings and magnons", "method": {"name": "r²SCAN fit to collinear orders' energies, with a classical Monte Carlo", "program": "The DFT code and UppASD 6.0.2", "known_error": "Our tests had too few crystals with such spins to give its error."}, "notes": ["These values belong to the calculated collinear order, which may well not be the real one, and another order would have others.", "The couplings are from the energies of collinear orders, with the relaxed crystal held. 10 runs were made, in cells of up to 24 atoms. The k-meshes have 50 to 60 points.", "The model leaves out anisotropy, which can hold a collinear order against a small gain.", "The Curie–Weiss temperature is much rougher than an ordering temperature, and can have the wrong sign where couplings compete.", "A coupling's neighbours are the number of such pairs that an atom of its first site has, on average.", "With the same couplings, quantum spins S would have mean-field and Curie–Weiss temperatures (S + 1)/S times as large as these classical ones.", "The remaining notes are on the crystal's structure and ground state.", "r²SCAN can choose the wrong magnetic order, or give one to a crystal that really has none."], "caution": "Some of these results are doubtful; see the notes after them.", "values": {"neel_temperature_K": null, "mean_field_temperature_K": 21, "curie_weiss_temperature_K": -18, "model_keeps_the_order": false, "magnon_bandwidth_meV": null, "mean_spins_with_what_they_induce_μB": {"Ag": 1.0}, "chief_couplings": [{"pair": "Ag–Ag", "distance_Å": 5.09, "neighbours": 4, "spins": "half opposed", "J_meV": 0.16}, {"pair": "Ag–Ag", "distance_Å": 5.75, "neighbours": 2, "spins": "opposed", "J_meV": -2.63}, {"pair": "Ag–Ag", "distance_Å": 7.36, "neighbours": 2, "spins": "opposed", "J_meV": -0.05}, {"pair": "Ag–Ag", "distance_Å": 8.66, "neighbours": 4, "spins": "half opposed", "J_meV": 0.0}, {"pair": "Ag–Ag", "distance_Å": 9.34, "neighbours": 4, "spins": "parallel", "J_meV": -0.01}]}, "structure": {"cell": {"a": 8.411, "b": 5.752, "c": 7.362, "beta": 94.75}, "sites": [["Ag", "2a", 0, 0, 0], ["Ca", "2c", 0, 0, 0.5], ["Se", "4i", 0.3591, 0, 0.2421], ["O", "4i", 0.25, 0, 0.0441], ["O", "4i", 0.2587, 0, 0.4216], ["O", "8j", 0.0273, 0.2648, 0.7505]], "relaxed_in": "r²SCAN", "starting_structure": "a calculated one, made by putting other elements into a structure from the Materials Project or the Crystallography Open Database and relaxing it with the learned potential PET-OMat"}, "ground_state": {"method": "r²SCAN", "program": "dft", "energy_above_hull_meV_per_atom": 34, "magnetic_order": "antiferromagnetic"}, "notes_on_the_results": {"notes": ["They are fitted to E = −Σ J e·e over pairs of unit vectors, so a positive J favours parallel spins. There are 5 couplings, out to 9.3 Å, which take in those of longer bonds. The fit has no separate term for 2 bonds within that reach. They have as many terms as there are energies, so nothing tests the fit. Divalent silver is like divalent copper, for which KCuF₃ came out over four times too warm, and it has hardly been tested here.", "All of one atom's couplings add up to: Ag +5.34 meV. In such a sum each counts as positive where it favours this order. In the model, parallel spins lie 5.0 meV per spin above this order, with the structure held.", "Cooled in UppASD, the model ends in a spiral or canted state, under 0.01 meV per spin below this order. That gain is 0.2% of the cooled state's energy. In that state the Ag–Ag pairs at 5.09 Å that are opposed in this order have a mean cosine of +0.07, and the Ag–Ag pairs at 5.09 Å that are parallel in this order have a mean cosine of 0.00.", "In a classical Monte Carlo (UppASD) the cooled state orders at 2.9 K, against 21 K in mean field. Since that state isn't the collinear order that was calculated, only the mean-field figure, which is nearly the same for both, is given as a value. In two directions or three the order has next to no stiffness against a slow twist, since its couplings are weak there, or cancel. The Monte Carlo's figure then rests on what little holds the order together, and on the shape of the sample that was simulated, so it isn't given as a value. Whether and where the real crystal orders would also depend on quantum fluctuations and on the anisotropy, which is left out.", "The remaining notes are on the crystal's structure and ground state.", "Without a U, the gap in r²SCAN of a compound with moments on an open d shell can be several times too narrow."]}, "run_times": {"this_property": ["r²SCAN single point, 10 runs (24 atoms, spin-polarised): from 9 s (50 k-points) to 25 s (60 k-points) on 16 vCPUs, summing to 3.0 min.", "UppASD, classical Heisenberg Monte Carlo temperature scan with the model's ground state and spin waves (2 spins and 16 couplings per cell, supercells of some thousands of spins): 69 s on 16 vCPUs (AMD EPYC).", "Together these used 66 vCPU-minutes."]}}